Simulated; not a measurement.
{"formula": "LaCo4Ga6", "space_group": "P-6m2", "property": "altermagnetism and spin splitting", "method": {"name": "r²SCAN", "program": "dft", "known_error": "Its classing of a given order agreed with a second analysis for all 137 antiferromagnets in our tests, so it is as sure as the calculated order and structure."}, "notes": ["The remaining notes are on the crystal's structure and ground state.", "r²SCAN puts the magnetic metals Cr, Fe and Co too low in energy beside many of their compounds, so one that has been made can seem unstable, most of all where that element is among its competing phases.", "r²SCAN can give a metal moments that are too large, or that the real one lacks, and can choose the wrong order."], "caution": "The crystal's structure or ground state is in some doubt; see the notes after the results.", "values": {"is_altermagnet": false, "largest_spin_moment_within_a_sphere_μB": 1.44}, "structure": {"cell": {"a": 6.929, "c": 4.038}, "sites": [["La", "1a", 0, 0, 0], ["Co", "1c", "1/3", "2/3", 0], ["Co", "3k", 0.7809, 0.2191, 0.5], ["Ga", "3j", 0.5309, 0.4691, 0], ["Ga", "3k", 0.2018, 0.7982, 0.5]], "relaxed_in": "r²SCAN", "starting_structure": "a calculated one from the Alexandria database"}, "ground_state": {"method": "r²SCAN", "program": "dft", "energy_above_hull_meV_per_atom": 146, "magnetic_order": "antiferromagnetic"}, "notes_on_the_results": {"notes": ["In the calculated order, spins are parallel out to 2.37 Å, and opposed in all of the Co2–Co2 pairs at 4.04 Å and in 2/3 at 4.55 Å. An element's sites are numbered as they come in the structure. The real crystal's pattern can be another.", "It isn't an altermagnet, since a translation takes one spin's atoms to the other's, which makes the two spins' bands the same at every k-point. None of the orders that were searched is one.", "The remaining notes are on the crystal's structure and ground state.", "In its magnetic order, a distortion strains the crystal by up to 0.5% and shifts atoms by up to 0.05 Å, which is averaged out in the structure that is given."]}}